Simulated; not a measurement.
{"material": "amorphous Al₀.₆Mg₀.₄O₀.₉₅N₀.₂₄ on GaN", "family": "amorphous insulators on GaN and silicon carbide", "design": {"channel": "GaN", "host": "Al", "guest": "Mg", "share": 0.4, "nitrogen": 0.2}, "what": "one periodic stack of amorphous Al₀.₆Mg₀.₄O₀.₉₅N₀.₂₄ and GaN(0001), with two interfaces", "formula": "Al39Ga120Mg26H18N137O68", "method": "Quenched from the melt with the learned potential PET-MAD, and partly relaxed in r²SCAN with the channel's inner planes held. The barriers use this stack's line-up, HSE06 edges for the channel, and dielectric-dependent PBE0 edges for the vibrating glass. The channel is two mirrored halves, whose backs are capped with hydrogen and face each other across a gap.", "check_against_measurements": {"summary": "Barriers for holes were compared with 18 photoemission values from three groups, mostly of simple oxides on GaN. A change of insulator within one group's values was 0.63 eV off, against 1.03 eV for predicting no change, but among the metal oxides alone it was hardly better than predicting no change. Barriers for electrons failed the same check (1.6 eV off, no better than no change), and oxynitrides, the interface's own dipole and the other properties are unchecked.", "properties": {"barrier for holes": {"bar": "missed, with an error in a change of 0.63 eV, where 0.5 was allowed and predicting no change gives 1.03", "least_change_taken_as_resolved": "0.65 eV"}}, "failed": {"barrier for electrons": "an error in a change of 1.63 eV, against a bar of 0.50 and 1.60 for predicting no change"}}, "known_limit": "Against 12 measured cases on GaN and SiC, ten of this method's conduction edges were within about 0.8 eV, as often high as low. MgO's was about 3 eV too low, and that of an oxide of Al and Ti 1.5 eV too high. So a change in the barrier for electrons between insulators was no better than predicting none.", "caveats": ["By our own rule, a cell is partly crystallised if its cations' strongest Bragg peak is over half a perfect crystal's. Glassy ones have 0.15 to 0.4 of it, and some lie between.", "The hybrid's gaps of these glasses can miss those of real films by about 2 eV either way. Silica's is 9.9 eV against a measured 8.9 (Afanas'ev and Stesmans, 2000), and MgO's barriers on GaN are 2.3 eV for holes and 0.1 for electrons, against a measured 1.2 and 2.8 (Supardan and colleagues, 2019)."], "against_photoemission": "This very pair wasn't compared. In the check's Al₂O₃ on GaN, the insulator's conduction edge over the channel's valence edge is 0.13 eV above the median of 3 series of measurements (whose values span 0.8 eV), and the barrier for holes is within 0.1 eV of the median of 2 series of measurements (whose values span 0.8 eV). In the check's Al₀.₆₄Ti₀.₃₆O₁.₆₈ on GaN, the insulator's conduction edge over the channel's valence edge is 1.55 eV above one group's measured value, and the barrier for holes is 0.66 eV above one group's measured value. Nitrogen moves the valence edge, and this design may miss by another amount.", "quench_ps": 13.8, "partly_crystallised": false, "strongest_bragg_peak_of_the_cations": 0.215, "barriers_ev": {"electrons": 1.488, "holes": 0.642}, "r2scan_gap_at_one_k_point_ev": 1.253, "largest_force_left_ev_angstrom": 0.033, "structure_from_learned_potential": {"lattice_angstrom": [[9.567, 5.524, 0.0], [-9.567, 5.524, 0.0], [0.0, 0.0, 47.781]], "sites_fractional": [["Ga", 0.0085, 0.5038, 0.588], ["Ga", 0.1735, 0.8345, 0.5878], ["Ga", 0.0031, 0.0027, 0.586], ["Ga", 0.1637, 0.3305, 0.588], ["Ga", 0.3384, 0.6674, 0.5853], ["Ga", 0.3372, 0.1705, 0.5868], ["Ga", 0.5055, 0.4989, 0.5896], ["Ga", 0.6733, 0.8337, 0.5839], ["Ga", 0.5076, 0.0062, 0.5884], ["Ga", 0.6699, 0.3347, 0.5853], ["Ga", 0.8385, 0.6693, 0.5875], ["Ga", 0.8332, 0.1683, 0.5885], ["N", 0.1729, 0.6694, 0.5734], ["N", 0.3383, 0.0029, 0.5751], ["N", 0.1694, 0.1683, 0.5737], ["N", 0.3358, 0.4976, 0.5754], ["N", 0.5049, 0.8355, 0.5738], ["N", 0.5018, 0.3357, 0.573], ["N", 0.669, 0.6645, 0.5735], ["N", 0.8371, 0.0018, 0.573], ["N", 0.6693, 0.1677, 0.5728], ["N", 0.8412, 0.5042, 0.5747], ["N", 0.0065, 0.8361, 0.5744], ["N", 0.0017, 0.3349, 0.574], ["Ga", 0.1668, 0.6668, 0.5326], ["Ga", 0.3343, 0.0004, 0.5334], ["Ga", 0.1673, 0.1673, 0.5327], ["Ga", 0.3339, 0.4989, 0.5335], ["Ga", 0.5005, 0.8343, 0.5326], ["Ga", 0.5001, 0.334, 0.5327], ["Ga", 0.6665, 0.6652, 0.5327], ["Ga", 0.8341, 0.0012, 0.5324], ["Ga", 0.667, 0.1663, 0.5326], ["Ga", 0.8348, 0.5007, 0.5332], ["Ga", 0.0009, 0.8336, 0.5331], ["Ga", 1.0, 0.3334, 0.5332], ["N", 0.0, 0.5, 0.5195], ["N", 0.1667, 0.8333, 0.5195], ["N", 0.0, 0.0, 0.5195], ["N", 0.1667, 0.3333, 0.5195], ["N", 0.3333, 0.6667, 0.5195], ["N", 0.3333, 0.1667, 0.5195], ["N", 0.5, 0.5, 0.5195], ["N", 0.6667, 0.8333, 0.5195], ["N", 0.5, 0.0, 0.5195], ["N", 0.6667, 0.3333, 0.5195], ["N", 0.8333, 0.6667, 0.5195], ["N", 0.8333, 0.1667, 0.5195], ["Ga", 0.0, 0.5, 0.4785], ["Ga", 0.1667, 0.8333, 0.4785], ["Ga", 0.0, 0.0, 0.4785], ["Ga", 0.1667, 0.3333, 0.4785], ["Ga", 0.3333, 0.6667, 0.4785], ["Ga", 0.3333, 0.1667, 0.4785], ["Ga", 0.5, 0.5, 0.4785], ["Ga", 0.6667, 0.8333, 0.4785], ["Ga", 0.5, 0.0, 0.4785], ["Ga", 0.6667, 0.3333, 0.4785], ["Ga", 0.8333, 0.6667, 0.4785], ["Ga", 0.8333, 0.1667, 0.4785], ["N", 0.1667, 0.6667, 0.4651], ["N", 0.3333, 1.0, 0.4651], ["N", 0.1667, 0.1667, 0.4651], ["N", 0.3333, 0.5, 0.4651], ["N", 0.5, 0.8333, 0.4651], ["N", 0.5, 0.3333, 0.4651], ["N", 0.6667, 0.6667, 0.4651], ["N", 0.8333, 1.0, 0.4651], ["N", 0.6667, 0.1667, 0.4651], ["N", 0.8333, 0.5, 0.4651], ["N", 0.0, 0.8333, 0.4651], ["N", 1.0, 0.3333, 0.4651], ["Ga", 0.1667, 0.6667, 0.4241], ["Ga", 0.3333, 1.0, 0.4241], ["Ga", 0.1667, 0.1667, 0.4241], ["Ga", 0.3333, 0.5, 0.4241], ["Ga", 0.5, 0.8333, 0.4241], ["Ga", 0.5, 0.3333, 0.4241], ["Ga", 0.6667, 0.6667, 0.4241], ["Ga", 0.8333, 1.0, 0.4241], ["Ga", 0.6667, 0.1667, 0.4241], ["Ga", 0.8333, 0.5, 0.4241], ["Ga", 0.0, 0.8333, 0.4241], ["Ga", 1.0, 0.3333, 0.4241], ["N", 0.0, 0.5, 0.4108], ["N", 0.1667, 0.8333, 0.4108], ["N", 0.0, 0.0, 0.4108], ["N", 0.1667, 0.3333, 0.4108], ["N", 0.3333, 0.6667, 0.4108], ["N", 0.3333, 0.1667, 0.4108], ["N", 0.5, 0.5, 0.4108], ["N", 0.6667, 0.8333, 0.4108], ["N", 0.5, 0.0, 0.4108], ["N", 0.6667, 0.3333, 0.4108], ["N", 0.8333, 0.6667, 0.4108], ["N", 0.8333, 0.1667, 0.4108], ["Ga", 0.0, 0.5, 0.3698], ["Ga", 0.1667, 0.8333, 0.3698], ["Ga", 0.0, 0.0, 0.3698], ["Ga", 0.1667, 0.3333, 0.3698], ["Ga", 0.3333, 0.6667, 0.3698], ["Ga", 0.3333, 0.1667, 0.3698], ["Ga", 0.5, 0.5, 0.3698], ["Ga", 0.6667, 0.8333, 0.3698], ["Ga", 0.5, 0.0, 0.3698], ["Ga", 0.6667, 0.3333, 0.3698], ["Ga", 0.8333, 0.6667, 0.3698], ["Ga", 0.8333, 0.1667, 0.3698], ["N", 0.1667, 0.6667, 0.3564], ["N", 0.3333, 1.0, 0.3564], ["N", 0.1667, 0.1667, 0.3564], ["N", 0.3333, 0.5, 0.3564], ["N", 0.5, 0.8333, 0.3564], ["N", 0.5, 0.3333, 0.3564], ["N", 0.6667, 0.6667, 0.3564], ["N", 0.8333, 1.0, 0.3564], ["N", 0.6667, 0.1667, 0.3564], ["N", 0.8333, 0.5, 0.3564], ["N", 0.0, 0.8333, 0.3564], ["N", 1.0, 0.3333, 0.3564], ["H", 0.3333, 1.0, 0.335], ["H", 0.1667, 0.1667, 0.335], ["H", 0.3333, 0.5, 0.335], ["H", 0.5, 0.8333, 0.335], ["H", 0.6667, 0.6667, 0.335], ["H", 0.6667, 0.1667, 0.335], ["H", 0.8333, 0.5, 0.335], ["H", 0.0, 0.8333, 0.335], ["H", 1.0, 0.3333, 0.335], ["Ga", 0.9996, 0.5076, 0.9999], ["Ga", 0.1616, 0.8375, 0.9983], ["Ga", 0.9981, 0.0065, 0.0003], ["Ga", 0.1677, 0.3413, 0.9996], ["Ga", 0.3385, 0.678, 0.9961], ["Ga", 0.3289, 0.1685, 0.0009], ["Ga", 0.5045, 0.5058, 0.001], ["Ga", 0.6689, 0.8412, 0.0031], ["Ga", 0.4945, 0.0052, 0.9994], ["Ga", 0.6661, 0.3355, 0.9999], ["Ga", 0.831, 0.6696, 0.0007], ["Ga", 0.8323, 0.1735, 0.0007], ["N", 0.1681, 0.6722, 0.0119], ["N", 0.3265, 0.0017, 0.0138], ["N", 0.1648, 0.1739, 0.0133], ["N", 0.3349, 0.5076, 0.0114], ["N", 0.4987, 0.8387, 0.0139], ["N", 0.4991, 0.3346, 0.0134], ["N", 0.6679, 0.6721, 0.0142], ["N", 0.8367, 0.0101, 0.0143], ["N", 0.665, 0.1688, 0.0135], ["N", 0.8316, 0.5029, 0.0136], ["N", 0.9967, 0.8385, 0.0129], ["N", 0.0021, 0.3415, 0.0129], ["Ga", 0.1678, 0.6678, 0.0534], ["Ga", 0.3324, 0.9997, 0.0543], ["Ga", 0.1666, 0.1677, 0.0544], ["Ga", 0.3335, 0.5018, 0.0535], ["Ga", 0.4986, 0.8336, 0.0542], ["Ga", 0.5001, 0.3331, 0.0544], ["Ga", 0.6671, 0.6671, 0.055], ["Ga", 0.8344, 0.0017, 0.0549], ["Ga", 0.666, 0.1663, 0.0544], ["Ga", 0.8331, 0.5, 0.0545], ["Ga", 0.0003, 0.8341, 0.0541], ["Ga", 0.0007, 0.3346, 0.0543], ["N", 0.0, 0.5, 0.0678], ["N", 0.1667, 0.8333, 0.0678], ["N", 0.0, 0.0, 0.0678], ["N", 0.1667, 0.3333, 0.0678], ["N", 0.3333, 0.6667, 0.0678], ["N", 0.3333, 0.1667, 0.0678], ["N", 0.5, 0.5, 0.0678], ["N", 0.6667, 0.8333, 0.0678], ["N", 0.5, 0.0, 0.0678], ["N", 0.6667, 0.3333, 0.0678], ["N", 0.8333, 0.6667, 0.0678], ["N", 0.8333, 0.1667, 0.0678], ["Ga", 0.0, 0.5, 0.1087], ["Ga", 0.1667, 0.8333, 0.1087], ["Ga", 0.0, 0.0, 0.1087], ["Ga", 0.1667, 0.3333, 0.1087], ["Ga", 0.3333, 0.6667, 0.1087], ["Ga", 0.3333, 0.1667, 0.1087], ["Ga", 0.5, 0.5, 0.1087], ["Ga", 0.6667, 0.8333, 0.1087], ["Ga", 0.5, 0.0, 0.1087], ["Ga", 0.6667, 0.3333, 0.1087], ["Ga", 0.8333, 0.6667, 0.1087], ["Ga", 0.8333, 0.1667, 0.1087], ["N", 0.1667, 0.6667, 0.1221], ["N", 0.3333, 1.0, 0.1221], ["N", 0.1667, 0.1667, 0.1221], ["N", 0.3333, 0.5, 0.1221], ["N", 0.5, 0.8333, 0.1221], ["N", 0.5, 0.3333, 0.1221], ["N", 0.6667, 0.6667, 0.1221], ["N", 0.8333, 1.0, 0.1221], ["N", 0.6667, 0.1667, 0.1221], ["N", 0.8333, 0.5, 0.1221], ["N", 0.0, 0.8333, 0.1221], ["N", 1.0, 0.3333, 0.1221], ["Ga", 0.1667, 0.6667, 0.1631], ["Ga", 0.3333, 1.0, 0.1631], ["Ga", 0.1667, 0.1667, 0.1631], ["Ga", 0.3333, 0.5, 0.1631], ["Ga", 0.5, 0.8333, 0.1631], ["Ga", 0.5, 0.3333, 0.1631], ["Ga", 0.6667, 0.6667, 0.1631], ["Ga", 0.8333, 1.0, 0.1631], ["Ga", 0.6667, 0.1667, 0.1631], ["Ga", 0.8333, 0.5, 0.1631], ["Ga", 0.0, 0.8333, 0.1631], ["Ga", 1.0, 0.3333, 0.1631], ["N", 0.0, 0.5, 0.1765], ["N", 0.1667, 0.8333, 0.1765], ["N", 0.0, 0.0, 0.1765], ["N", 0.1667, 0.3333, 0.1765], ["N", 0.3333, 0.6667, 0.1765], ["N", 0.3333, 0.1667, 0.1765], ["N", 0.5, 0.5, 0.1765], ["N", 0.6667, 0.8333, 0.1765], ["N", 0.5, 0.0, 0.1765], ["N", 0.6667, 0.3333, 0.1765], ["N", 0.8333, 0.6667, 0.1765], ["N", 0.8333, 0.1667, 0.1765], ["Ga", 0.0, 0.5, 0.2174], ["Ga", 0.1667, 0.8333, 0.2174], ["Ga", 0.0, 0.0, 0.2174], ["Ga", 0.1667, 0.3333, 0.2174], ["Ga", 0.3333, 0.6667, 0.2174], ["Ga", 0.3333, 0.1667, 0.2174], ["Ga", 0.5, 0.5, 0.2174], ["Ga", 0.6667, 0.8333, 0.2174], ["Ga", 0.5, 0.0, 0.2174], ["Ga", 0.6667, 0.3333, 0.2174], ["Ga", 0.8333, 0.6667, 0.2174], ["Ga", 0.8333, 0.1667, 0.2174], ["N", 0.1667, 0.6667, 0.2308], ["N", 0.3333, 1.0, 0.2308], ["N", 0.1667, 0.1667, 0.2308], ["N", 0.3333, 0.5, 0.2308], ["N", 0.5, 0.8333, 0.2308], ["N", 0.5, 0.3333, 0.2308], ["N", 0.6667, 0.6667, 0.2308], ["N", 0.8333, 1.0, 0.2308], ["N", 0.6667, 0.1667, 0.2308], ["N", 0.8333, 0.5, 0.2308], ["N", 0.0, 0.8333, 0.2308], ["N", 1.0, 0.3333, 0.2308], ["H", 0.3333, 1.0, 0.2522], ["H", 0.1667, 0.1667, 0.2522], ["H", 0.3333, 0.5, 0.2522], ["H", 0.5, 0.8333, 0.2522], ["H", 0.6667, 0.6667, 0.2522], ["H", 0.6667, 0.1667, 0.2522], ["H", 0.8333, 0.5, 0.2522], ["H", 0.0, 0.8333, 0.2522], ["H", 1.0, 0.3333, 0.2522], ["Mg", 0.6853, 0.2035, 0.6491], ["N", 0.313, 0.5001, 0.72], ["O", 0.4036, 0.3363, 0.8181], ["Al", 0.5825, 0.5688, 0.7836], ["Al", 0.2673, 0.7271, 0.884], ["Mg", 0.9734, 0.3251, 0.831], ["Mg", 0.1593, 0.3975, 0.8741], ["O", 0.8375, 0.6983, 0.6258], ["O", 0.5462, 0.8235, 0.6719], ["O", 0.0315, 0.7763, 0.6809], ["Al", 0.4103, 0.3809, 0.8913], ["Mg", 0.6889, 0.99, 0.8103], ["Al", 0.8464, 0.8283, 0.7529], ["N", 0.4295, 0.2338, 0.9065], ["N", 0.5041, 0.124, 0.7368], ["O", 0.5497, 0.0424, 0.8204], ["Al", 0.3135, 0.3511, 0.7055], ["N", 0.8124, 0.9121, 0.8243], ["Mg", 0.0293, 0.1034, 0.8774], ["O", 0.8269, 0.6565, 0.9612], ["Mg", 0.8136, 0.4937, 0.8212], ["O", 0.4292, 0.5923, 0.7805], ["O", 0.4456, 0.7783, 0.8759], ["Mg", 0.3365, 0.4907, 0.6449], ["N", 0.7083, 0.7328, 0.9142], ["N", 0.3583, 0.712, 0.956], ["N", 0.8364, 0.348, 0.9075], ["O", 0.6459, 0.3197, 0.6226], ["O", 0.1252, 0.4071, 0.7737], ["O", 0.5546, 0.9032, 0.776], ["N", 0.4739, 0.9967, 0.96], ["O", 0.0558, 0.4547, 0.72], ["O", 0.968, 0.737, 0.8144], ["O", 0.3138, 0.1987, 0.7684], ["O", 0.8218, 0.2276, 0.737], ["O", 0.8336, 0.9909, 0.6749], ["Al", 0.1915, 0.1854, 0.6457], ["O", 0.1252, 0.1267, 0.8203], ["Al", 0.1491, 0.3826, 0.7386], ["O", 0.2928, 0.3301, 0.6697], ["O", 0.8792, 0.7471, 0.8645], ["O", 0.3175, 0.1685, 0.9616], ["Mg", 0.2879, 0.1012, 0.8066], ["Mg", 0.7922, 0.9191, 0.9307], ["O", 0.9756, 0.511, 0.9598], ["O", 0.543, 0.2463, 0.6701], ["Mg", 0.8538, 0.6736, 0.7005], ["Al", 0.8225, 0.7559, 0.8289], ["O", 0.5226, 0.4989, 0.9627], ["Al", 0.5355, 0.1429, 0.846], ["O", 0.8472, 0.8568, 0.717], ["O", 0.887, 0.1729, 0.8015], ["N", 0.8292, 0.1587, 0.6271], ["Al", 0.1867, 0.6745, 0.6416], ["Al", 0.5544, 0.4414, 0.8374], ["Mg", 0.3538, 0.3489, 0.9454], ["Al", 0.2441, 0.2901, 0.8337], ["N", 0.6813, 0.5816, 0.8157], ["Mg", 0.815, 0.1699, 0.8926], ["O", 0.9376, 0.1065, 0.9141], ["Al", 0.9568, 0.0497, 0.8048], ["Al", 0.4631, 0.1593, 0.701], ["O", 0.5217, 0.9891, 0.6266], ["Al", 0.6957, 0.8392, 0.6936], ["O", 0.9044, 0.7035, 0.7585], ["Al", 0.5431, 0.8782, 0.9507], ["Al", 0.259, 0.5296, 0.7972], ["O", 0.0008, 0.0134, 0.6259], ["N", 0.2343, 0.9142, 0.7857], ["N", 0.994, 0.975, 0.7719], ["Al", 0.2941, 0.125, 0.8801], ["Mg", 0.2457, 0.5333, 0.9329], ["Al", 0.679, 0.6631, 0.6415], ["Al", 0.3065, 0.8458, 0.9463], ["Mg", 0.3076, 0.9325, 0.7453], ["Mg", 0.3895, 0.8789, 0.8004], ["O", 0.8684, 0.2148, 0.9612], ["Mg", 0.6403, 0.0558, 0.7441], ["O", 0.1572, 0.3187, 0.6278], ["Al", 0.841, 0.0111, 0.6388], ["O", 0.0545, 0.5174, 0.6263], ["O", 0.3568, 0.0928, 0.8486], ["Al", 0.1735, 0.9348, 0.6915], ["Al", 0.7929, 0.652, 0.8957], ["Mg", 0.4274, 0.8526, 0.6975], ["O", 0.3075, 0.7584, 0.73], ["O", 0.6692, 0.7258, 0.7622], ["Al", 0.0516, 0.8085, 0.8807], ["Mg", 0.151, 0.0081, 0.9417], ["O", 0.5228, 0.5122, 0.8676], ["O", 0.6056, 0.4411, 0.7624], ["Al", 0.5248, 0.7572, 0.7554], ["O", 0.2364, 0.6555, 0.6753], ["O", 0.1631, 0.9785, 0.7264], ["Mg", 0.646, 0.3185, 0.893], ["N", 0.9659, 0.6645, 0.9063], ["Al", 0.833, 0.3476, 0.9453], ["O", 0.1286, 0.2131, 0.7265], ["Al", 0.0005, 0.1847, 0.9471], ["Mg", 0.9905, 0.042, 0.7005], ["Al", 0.5115, 0.9414, 0.8935], ["Mg", 0.015, 0.8425, 0.6435], ["O", 0.6807, 0.8677, 0.9654], ["N", 0.1404, 0.8291, 0.9576], ["O", 0.1322, 0.0497, 0.6719], ["O", 0.1651, 0.3367, 0.957], ["Mg", 0.1083, 0.685, 0.8274], ["O", 0.418, 0.2844, 0.7157], ["Mg", 0.5318, 0.6694, 0.8909], ["Al", 0.974, 0.5054, 0.8892], ["O", 0.3363, 0.1968, 0.6259], ["Al", 0.4745, 0.2661, 0.7502], ["O", 0.3778, 0.4844, 0.9145], ["O", 0.9577, 0.4935, 0.848], ["O", 0.1246, 0.9857, 0.8932], ["O", 0.2589, 0.678, 0.8086], ["Al", 0.6663, 0.5921, 0.9405], ["N", 0.2419, 0.2635, 0.8721], ["O", 0.6008, 0.1074, 0.8778], ["O", 0.0013, 0.033, 0.9607], ["O", 0.6747, 0.4882, 0.912], ["O", 0.3538, 0.6831, 0.626], ["O", 0.1633, 0.8093, 0.6267], ["O", 0.8189, 0.4897, 0.721], ["O", 0.1754, 0.7844, 0.8624], ["O", 0.1929, 0.4178, 0.8288], ["Al", 0.982, 0.6681, 0.9449], ["O", 0.6745, 0.317, 0.9612], ["O", 0.8504, 0.3139, 0.6761], ["N", 0.1578, 0.5496, 0.896], ["O", 0.632, 0.3349, 0.8476], ["Al", 0.7981, 0.513, 0.7572], ["O", 0.3501, 0.9801, 0.6893], ["O", 0.5982, 0.8641, 0.7232], ["Al", 0.5193, 0.8384, 0.6372], ["Al", 0.0466, 0.8323, 0.7832], ["O", 0.7033, 0.6903, 0.6775], ["N", 0.5208, 0.5017, 0.6301], ["Al", 0.8712, 0.3628, 0.7112], ["Mg", 0.4891, 0.1776, 0.9445], ["O", 0.9671, 0.2333, 0.865], ["Al", 0.5086, 0.3243, 0.6408], ["Mg", 0.9783, 0.3356, 0.6454], ["O", 0.6319, 0.9508, 0.9179], ["O", 0.8519, 0.4413, 0.7842], ["Al", 0.1549, 0.0941, 0.7509], ["Al", 0.2241, 0.6, 0.7105], ["O", 0.6785, 0.8323, 0.6255], ["Mg", 0.9112, 0.3102, 0.7724], ["O", 0.3384, 0.8767, 0.909]]}, "structure_after_r2scan": {"lattice_angstrom": [[9.567, 5.524, 0.0], [-9.567, 5.524, 0.0], [0.0, 0.0, 47.781]], "sites_fractional": [["Ga", 0.0037, 0.4999, 0.5867], ["Ga", 0.1706, 0.831, 0.588], ["Ga", 0.0005, 0.0012, 0.5862], ["Ga", 0.1615, 0.3293, 0.5886], ["Ga", 0.3367, 0.6675, 0.5852], ["Ga", 0.3345, 0.1685, 0.5869], ["Ga", 0.5002, 0.4966, 0.5902], ["Ga", 0.67, 0.832, 0.5845], ["Ga", 0.506, 0.0049, 0.5885], ["Ga", 0.667, 0.3336, 0.5854], ["Ga", 0.8349, 0.6674, 0.5877], ["Ga", 0.8314, 0.1666, 0.5889], ["N", 0.1706, 0.6675, 0.573], ["N", 0.3356, 0.0005, 0.5752], ["N", 0.167, 0.1669, 0.5738], ["N", 0.3326, 0.4968, 0.5753], ["N", 0.5035, 0.8352, 0.5736], ["N", 0.4987, 0.3343, 0.5731], ["N", 0.6657, 0.6629, 0.5738], ["N", 0.8342, 0.9994, 0.5732], ["N", 0.6677, 0.167, 0.573], ["N", 0.8374, 0.5029, 0.5743], ["N", 0.0042, 0.8344, 0.5746], ["N", 0.9997, 0.3318, 0.5736], ["Ga", 0.1668, 0.6668, 0.5325], ["Ga", 0.334, 0.0002, 0.5336], ["Ga", 0.1669, 0.1673, 0.533], ["Ga", 0.3333, 0.4986, 0.5337], ["Ga", 0.5006, 0.8344, 0.5326], ["Ga", 0.4997, 0.334, 0.5329], ["Ga", 0.666, 0.6651, 0.533], ["Ga", 0.8337, 0.0009, 0.5327], ["Ga", 0.667, 0.1663, 0.5329], ["Ga", 0.8341, 0.5006, 0.5331], ["Ga", 0.0007, 0.8334, 0.5333], ["Ga", 0.9999, 0.3327, 0.5332], ["N", 0.0, 0.5, 0.5195], ["N", 0.1667, 0.8333, 0.5195], ["N", 0.0, 0.0, 0.5195], ["N", 0.1667, 0.3333, 0.5195], ["N", 0.3333, 0.6667, 0.5195], ["N", 0.3333, 0.1667, 0.5195], ["N", 0.5, 0.5, 0.5195], ["N", 0.6667, 0.8333, 0.5195], ["N", 0.5, 0.0, 0.5195], ["N", 0.6667, 0.3333, 0.5195], ["N", 0.8333, 0.6667, 0.5195], ["N", 0.8333, 0.1667, 0.5195], ["Ga", 0.0, 0.5, 0.4785], ["Ga", 0.1667, 0.8333, 0.4785], ["Ga", 0.0, 0.0, 0.4785], ["Ga", 0.1667, 0.3333, 0.4785], ["Ga", 0.3333, 0.6667, 0.4785], ["Ga", 0.3333, 0.1667, 0.4785], ["Ga", 0.5, 0.5, 0.4785], ["Ga", 0.6667, 0.8333, 0.4785], ["Ga", 0.5, 0.0, 0.4785], ["Ga", 0.6667, 0.3333, 0.4785], ["Ga", 0.8333, 0.6667, 0.4785], ["Ga", 0.8333, 0.1667, 0.4785], ["N", 0.1667, 0.6667, 0.4651], ["N", 0.3333, 1.0, 0.4651], ["N", 0.1667, 0.1667, 0.4651], ["N", 0.3333, 0.5, 0.4651], ["N", 0.5, 0.8333, 0.4651], ["N", 0.5, 0.3333, 0.4651], ["N", 0.6667, 0.6667, 0.4651], ["N", 0.8333, 1.0, 0.4651], ["N", 0.6667, 0.1667, 0.4651], ["N", 0.8333, 0.5, 0.4651], ["N", 0.0, 0.8333, 0.4651], ["N", 1.0, 0.3333, 0.4651], ["Ga", 0.1667, 0.6667, 0.4241], ["Ga", 0.3333, 1.0, 0.4241], ["Ga", 0.1667, 0.1667, 0.4241], ["Ga", 0.3333, 0.5, 0.4241], ["Ga", 0.5, 0.8333, 0.4241], ["Ga", 0.5, 0.3333, 0.4241], ["Ga", 0.6667, 0.6667, 0.4241], ["Ga", 0.8333, 1.0, 0.4241], ["Ga", 0.6667, 0.1667, 0.4241], ["Ga", 0.8333, 0.5, 0.4241], ["Ga", 0.0, 0.8333, 0.4241], ["Ga", 1.0, 0.3333, 0.4241], ["N", 0.0, 0.5, 0.4108], ["N", 0.1667, 0.8333, 0.4108], ["N", 0.0, 0.0, 0.4108], ["N", 0.1667, 0.3333, 0.4108], ["N", 0.3333, 0.6667, 0.4108], ["N", 0.3333, 0.1667, 0.4108], ["N", 0.5, 0.5, 0.4108], ["N", 0.6667, 0.8333, 0.4108], ["N", 0.5, 0.0, 0.4108], ["N", 0.6667, 0.3333, 0.4108], ["N", 0.8333, 0.6667, 0.4108], ["N", 0.8333, 0.1667, 0.4108], ["Ga", 0.0, 0.5, 0.3698], ["Ga", 0.1667, 0.8333, 0.3698], ["Ga", 0.0, 0.0, 0.3698], ["Ga", 0.1667, 0.3333, 0.3698], ["Ga", 0.3333, 0.6667, 0.3698], ["Ga", 0.3333, 0.1667, 0.3698], ["Ga", 0.5, 0.5, 0.3698], ["Ga", 0.6667, 0.8333, 0.3698], ["Ga", 0.5, 0.0, 0.3698], ["Ga", 0.6667, 0.3333, 0.3698], ["Ga", 0.8333, 0.6667, 0.3698], ["Ga", 0.8333, 0.1667, 0.3698], ["N", 0.1667, 0.6667, 0.3564], ["N", 0.3333, 1.0, 0.3564], ["N", 0.1667, 0.1667, 0.3564], ["N", 0.3333, 0.5, 0.3564], ["N", 0.5, 0.8333, 0.3564], ["N", 0.5, 0.3333, 0.3564], ["N", 0.6667, 0.6667, 0.3564], ["N", 0.8333, 1.0, 0.3564], ["N", 0.6667, 0.1667, 0.3564], ["N", 0.8333, 0.5, 0.3564], ["N", 0.0, 0.8333, 0.3564], ["N", 1.0, 0.3333, 0.3564], ["H", 0.3333, 1.0, 0.335], ["H", 0.1667, 0.1667, 0.335], ["H", 0.3333, 0.5, 0.335], ["H", 0.5, 0.8333, 0.335], ["H", 0.6667, 0.6667, 0.335], ["H", 0.6667, 0.1667, 0.335], ["H", 0.8333, 0.5, 0.335], ["H", 0.0, 0.8333, 0.335], ["H", 1.0, 0.3333, 0.335], ["Ga", 0.9983, 0.5021, 0.9998], ["Ga", 0.1609, 0.832, 0.9982], ["Ga", 0.998, 0.0015, 0.0004], ["Ga", 0.1662, 0.3354, 0.9993], ["Ga", 0.3371, 0.6717, 0.9962], ["Ga", 0.3282, 0.1631, 0.001], ["Ga", 0.5037, 0.5006, 0.001], ["Ga", 0.6685, 0.8368, 0.0032], ["Ga", 0.4934, 0.9988, 0.9992], ["Ga", 0.6653, 0.3304, 0.9998], ["Ga", 0.83, 0.6646, 0.0004], ["Ga", 0.8316, 0.1684, 0.0008], ["N", 0.1669, 0.6669, 0.0121], ["N", 0.326, 0.9967, 0.0138], ["N", 0.1644, 0.1695, 0.0135], ["N", 0.3338, 0.5018, 0.0115], ["N", 0.4981, 0.8336, 0.014], ["N", 0.4986, 0.33, 0.0135], ["N", 0.6673, 0.6676, 0.0142], ["N", 0.8364, 0.0058, 0.0144], ["N", 0.6642, 0.1637, 0.0136], ["N", 0.8308, 0.4985, 0.0137], ["N", 0.9961, 0.8336, 0.0129], ["N", 0.0014, 0.337, 0.013], ["Ga", 0.1675, 0.6672, 0.0533], ["Ga", 0.3323, 0.9991, 0.0542], ["Ga", 0.1665, 0.1674, 0.0544], ["Ga", 0.3331, 0.5011, 0.0534], ["Ga", 0.4985, 0.8332, 0.0542], ["Ga", 0.5001, 0.3325, 0.0543], ["Ga", 0.6671, 0.6666, 0.0548], ["Ga", 0.8343, 0.0014, 0.0549], ["Ga", 0.6658, 0.1657, 0.0542], ["Ga", 0.8329, 0.4995, 0.0543], ["Ga", 0.0001, 0.8335, 0.054], ["Ga", 0.0006, 0.3343, 0.0542], ["N", 0.0, 0.5, 0.0678], ["N", 0.1667, 0.8333, 0.0678], ["N", 0.0, 0.0, 0.0678], ["N", 0.1667, 0.3333, 0.0678], ["N", 0.3333, 0.6667, 0.0678], ["N", 0.3333, 0.1667, 0.0678], ["N", 0.5, 0.5, 0.0678], ["N", 0.6667, 0.8333, 0.0678], ["N", 0.5, 0.0, 0.0678], ["N", 0.6667, 0.3333, 0.0678], ["N", 0.8333, 0.6667, 0.0678], ["N", 0.8333, 0.1667, 0.0678], ["Ga", 0.0, 0.5, 0.1087], ["Ga", 0.1667, 0.8333, 0.1087], ["Ga", 0.0, 0.0, 0.1087], ["Ga", 0.1667, 0.3333, 0.1087], ["Ga", 0.3333, 0.6667, 0.1087], ["Ga", 0.3333, 0.1667, 0.1087], ["Ga", 0.5, 0.5, 0.1087], ["Ga", 0.6667, 0.8333, 0.1087], ["Ga", 0.5, 0.0, 0.1087], ["Ga", 0.6667, 0.3333, 0.1087], ["Ga", 0.8333, 0.6667, 0.1087], ["Ga", 0.8333, 0.1667, 0.1087], ["N", 0.1667, 0.6667, 0.1221], ["N", 0.3333, 1.0, 0.1221], ["N", 0.1667, 0.1667, 0.1221], ["N", 0.3333, 0.5, 0.1221], ["N", 0.5, 0.8333, 0.1221], ["N", 0.5, 0.3333, 0.1221], ["N", 0.6667, 0.6667, 0.1221], ["N", 0.8333, 1.0, 0.1221], ["N", 0.6667, 0.1667, 0.1221], ["N", 0.8333, 0.5, 0.1221], ["N", 0.0, 0.8333, 0.1221], ["N", 1.0, 0.3333, 0.1221], ["Ga", 0.1667, 0.6667, 0.1631], ["Ga", 0.3333, 1.0, 0.1631], ["Ga", 0.1667, 0.1667, 0.1631], ["Ga", 0.3333, 0.5, 0.1631], ["Ga", 0.5, 0.8333, 0.1631], ["Ga", 0.5, 0.3333, 0.1631], ["Ga", 0.6667, 0.6667, 0.1631], ["Ga", 0.8333, 1.0, 0.1631], ["Ga", 0.6667, 0.1667, 0.1631], ["Ga", 0.8333, 0.5, 0.1631], ["Ga", 0.0, 0.8333, 0.1631], ["Ga", 1.0, 0.3333, 0.1631], ["N", 0.0, 0.5, 0.1765], ["N", 0.1667, 0.8333, 0.1765], ["N", 0.0, 0.0, 0.1765], ["N", 0.1667, 0.3333, 0.1765], ["N", 0.3333, 0.6667, 0.1765], ["N", 0.3333, 0.1667, 0.1765], ["N", 0.5, 0.5, 0.1765], ["N", 0.6667, 0.8333, 0.1765], ["N", 0.5, 0.0, 0.1765], ["N", 0.6667, 0.3333, 0.1765], ["N", 0.8333, 0.6667, 0.1765], ["N", 0.8333, 0.1667, 0.1765], ["Ga", 0.0, 0.5, 0.2174], ["Ga", 0.1667, 0.8333, 0.2174], ["Ga", 0.0, 0.0, 0.2174], ["Ga", 0.1667, 0.3333, 0.2174], ["Ga", 0.3333, 0.6667, 0.2174], ["Ga", 0.3333, 0.1667, 0.2174], ["Ga", 0.5, 0.5, 0.2174], ["Ga", 0.6667, 0.8333, 0.2174], ["Ga", 0.5, 0.0, 0.2174], ["Ga", 0.6667, 0.3333, 0.2174], ["Ga", 0.8333, 0.6667, 0.2174], ["Ga", 0.8333, 0.1667, 0.2174], ["N", 0.1667, 0.6667, 0.2308], ["N", 0.3333, 1.0, 0.2308], ["N", 0.1667, 0.1667, 0.2308], ["N", 0.3333, 0.5, 0.2308], ["N", 0.5, 0.8333, 0.2308], ["N", 0.5, 0.3333, 0.2308], ["N", 0.6667, 0.6667, 0.2308], ["N", 0.8333, 1.0, 0.2308], ["N", 0.6667, 0.1667, 0.2308], ["N", 0.8333, 0.5, 0.2308], ["N", 0.0, 0.8333, 0.2308], ["N", 1.0, 0.3333, 0.2308], ["H", 0.3333, 1.0, 0.2522], ["H", 0.1667, 0.1667, 0.2522], ["H", 0.3333, 0.5, 0.2522], ["H", 0.5, 0.8333, 0.2522], ["H", 0.6667, 0.6667, 0.2522], ["H", 0.6667, 0.1667, 0.2522], ["H", 0.8333, 0.5, 0.2522], ["H", 0.0, 0.8333, 0.2522], ["H", 1.0, 0.3333, 0.2522], ["Mg", 0.6834, 0.2035, 0.6488], ["N", 0.3136, 0.4935, 0.7203], ["O", 0.4001, 0.3149, 0.8186], ["Al", 0.5811, 0.548, 0.7838], ["Al", 0.2629, 0.7091, 0.8838], ["Mg", 0.9705, 0.3089, 0.8311], ["Mg", 0.156, 0.3805, 0.8739], ["O", 0.8302, 0.695, 0.6259], ["O", 0.5391, 0.823, 0.673], ["O", 0.0268, 0.763, 0.6802], ["Al", 0.4044, 0.3617, 0.8912], ["Mg", 0.6869, 0.9743, 0.811], ["Al", 0.847, 0.8131, 0.7526], ["N", 0.4238, 0.2161, 0.9068], ["N", 0.4948, 0.0994, 0.7348], ["O", 0.5465, 0.0276, 0.8202], ["Al", 0.3114, 0.3412, 0.7064], ["N", 0.8091, 0.8955, 0.8244], ["Mg", 0.0233, 0.0852, 0.8768], ["O", 0.8246, 0.6463, 0.9613], ["Mg", 0.8143, 0.4815, 0.821], ["O", 0.4307, 0.5758, 0.7812], ["O", 0.4413, 0.7598, 0.8759], ["Mg", 0.3216, 0.4873, 0.6489], ["N", 0.7049, 0.7182, 0.9141], ["N", 0.3561, 0.6998, 0.9562], ["N", 0.8325, 0.3324, 0.9077], ["O", 0.6428, 0.3207, 0.6227], ["O", 0.1257, 0.3952, 0.7743], ["O", 0.552, 0.8844, 0.7767], ["N", 0.4701, 0.9837, 0.96], ["O", 0.0526, 0.4407, 0.7204], ["O", 0.9636, 0.7193, 0.8146], ["O", 0.3118, 0.1779, 0.7683], ["O", 0.816, 0.2145, 0.7377], ["O", 0.8291, 0.9812, 0.6754], ["Al", 0.1875, 0.1788, 0.6459], ["O", 0.1212, 0.1075, 0.8206], ["Al", 0.1513, 0.3769, 0.739], ["O", 0.2842, 0.3172, 0.6708], ["O", 0.8743, 0.7285, 0.8645], ["O", 0.316, 0.1575, 0.962], ["Mg", 0.285, 0.0818, 0.8066], ["Mg", 0.7877, 0.9051, 0.9303], ["O", 0.9711, 0.4997, 0.9601], ["O", 0.5408, 0.2452, 0.6699], ["Mg", 0.8475, 0.6588, 0.6997], ["Al", 0.8176, 0.7389, 0.829], ["O", 0.5207, 0.4883, 0.963], ["Al", 0.5318, 0.1259, 0.8462], ["O", 0.8428, 0.8429, 0.717], ["O", 0.8848, 0.1566, 0.8015], ["N", 0.8281, 0.1569, 0.6275], ["Al", 0.1773, 0.6582, 0.6401], ["Al", 0.5511, 0.4223, 0.8375], ["Mg", 0.353, 0.3366, 0.9454], ["Al", 0.2409, 0.2706, 0.834], ["N", 0.6781, 0.5634, 0.8161], ["Mg", 0.8105, 0.155, 0.8924], ["O", 0.9349, 0.0927, 0.9143], ["Al", 0.9533, 0.0322, 0.8049], ["Al", 0.4567, 0.1491, 0.6996], ["O", 0.522, 0.9909, 0.6266], ["Al", 0.6905, 0.8291, 0.6941], ["O", 0.9044, 0.6886, 0.7588], ["Al", 0.5399, 0.8657, 0.9505], ["Al", 0.2605, 0.5133, 0.798], ["O", 0.9953, 0.0086, 0.6259], ["N", 0.2294, 0.8924, 0.7861], ["N", 0.9924, 0.9596, 0.772], ["Al", 0.2888, 0.1062, 0.8803], ["Mg", 0.2447, 0.5201, 0.9326], ["Al", 0.6707, 0.6584, 0.6415], ["Al", 0.3029, 0.8324, 0.9461], ["Mg", 0.2918, 0.9122, 0.7451], ["Mg", 0.3871, 0.8613, 0.8004], ["O", 0.867, 0.2045, 0.9615], ["Mg", 0.6375, 0.043, 0.7457], ["O", 0.1542, 0.3136, 0.6282], ["Al", 0.8375, 0.0081, 0.6394], ["O", 0.042, 0.5077, 0.6243], ["O", 0.3527, 0.0727, 0.8492], ["Al", 0.1702, 0.9219, 0.6906], ["Al", 0.7889, 0.636, 0.8957], ["Mg", 0.4421, 0.8701, 0.7011], ["O", 0.2805, 0.7483, 0.7231], ["O", 0.6713, 0.7061, 0.7626], ["Al", 0.0467, 0.7908, 0.8804], ["Mg", 0.1486, 0.9964, 0.9413], ["O", 0.5174, 0.4919, 0.8676], ["O", 0.6036, 0.4205, 0.7626], ["Al", 0.5322, 0.7404, 0.7571], ["O", 0.2094, 0.5833, 0.6701], ["O", 0.1574, 0.968, 0.7254], ["Mg", 0.6419, 0.3036, 0.8931], ["N", 0.9622, 0.6485, 0.9064], ["Al", 0.8301, 0.3358, 0.9453], ["O", 0.1296, 0.2052, 0.7273], ["Al", 0.9979, 0.1731, 0.947], ["Mg", 0.9888, 0.0275, 0.7006], ["Al", 0.5076, 0.9235, 0.893], ["Mg", 0.0099, 0.8364, 0.6435], ["O", 0.679, 0.8592, 0.9655], ["N", 0.1375, 0.8173, 0.9577], ["O", 0.1259, 0.036, 0.671], ["O", 0.1627, 0.3256, 0.9573], ["Mg", 0.1086, 0.6718, 0.8267], ["O", 0.4156, 0.2727, 0.7161], ["Mg", 0.5273, 0.6498, 0.8906], ["Al", 0.9701, 0.4886, 0.889], ["O", 0.3326, 0.1926, 0.6259], ["Al", 0.4714, 0.2463, 0.7498], ["O", 0.3745, 0.4678, 0.9144], ["O", 0.9547, 0.4767, 0.8482], ["O", 0.1192, 0.9674, 0.8935], ["O", 0.2612, 0.6613, 0.8096], ["Al", 0.6635, 0.5793, 0.9403], ["N", 0.2364, 0.2441, 0.8724], ["O", 0.5981, 0.0895, 0.8777], ["O", 0.0019, 0.0246, 0.9612], ["O", 0.6718, 0.4732, 0.9125], ["O", 0.3509, 0.6885, 0.6253], ["O", 0.1562, 0.7981, 0.6267], ["O", 0.8153, 0.4766, 0.721], ["O", 0.1704, 0.766, 0.8625], ["O", 0.1917, 0.3998, 0.8292], ["Al", 0.9786, 0.6559, 0.9448], ["O", 0.6719, 0.3054, 0.9615], ["O", 0.8457, 0.3052, 0.6765], ["N", 0.1536, 0.5323, 0.8962], ["O", 0.6277, 0.3164, 0.8483], ["Al", 0.797, 0.4981, 0.7572], ["O", 0.347, 0.975, 0.6863], ["O", 0.5942, 0.8477, 0.7247], ["Al", 0.514, 0.8389, 0.6381], ["Al", 0.0427, 0.8153, 0.7836], ["O", 0.6948, 0.6815, 0.6775], ["N", 0.5104, 0.4976, 0.6307], ["Al", 0.8685, 0.3503, 0.7117], ["Mg", 0.4867, 0.1644, 0.9444], ["O", 0.9625, 0.2166, 0.865], ["Al", 0.5037, 0.322, 0.641], ["Mg", 0.979, 0.3354, 0.6464], ["O", 0.6276, 0.9363, 0.9178], ["O", 0.8513, 0.4269, 0.7842], ["Al", 0.1515, 0.0818, 0.7509], ["Al", 0.2187, 0.5836, 0.7075], ["O", 0.6715, 0.8291, 0.626], ["Mg", 0.9113, 0.2961, 0.7726], ["O", 0.3355, 0.8589, 0.909]]}, "definitions": "The barrier for holes is the channel's valence edge less the insulator's, and that for electrons is the insulator's conduction edge less the channel's. By our own rule, the glass's valence edge passes over one filled level for every 20 anions, which in oxides usually puts it 0.2 to 0.7 eV under the highest, and with nitrogen can put it further. Its conduction edge passes over up to as many empty levels that are spread over fewer than ten atoms.", "run_times": ["r²SCAN and HSE06 on the channel's crystal (4 atoms): 11 s on 16 vCPUs (Intel Xeon).", "melt, quench and vibrations of the glass with PET-MAD, 6 runs (131 atoms): 2,327 to 3,266 s each on 4 vCPUs (AMD EPYC).", "r²SCAN relaxation of the glass in the DFT code, 6 runs (131 atoms): 96 to 586 s each on 16 vCPUs (AMD EPYC, Intel Xeon).", "levels of the glass in the DFT code, once with HSE06 and twice with dielectric-dependent PBE0, 6 runs (131 atoms): 287 to 531 s each on 16 vCPUs (AMD EPYC, Intel Xeon).", "melt and quench of the insulator on the channel with PET-MAD, 10 runs (318 atoms): 1,454 to 3,241 s each on 16 vCPUs (AMD EPYC, Intel Xeon).", "r²SCAN relaxation of the stack in the DFT code, 10 runs (408 atoms): 329 to 1,126 s each on 16 vCPUs (AMD EPYC, Intel Xeon)."]}